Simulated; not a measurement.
{"formula": "NaTlSn2I6", "space_group": "R3", "property": "relaxed structure and formation energy", "method": {"name": "r²SCAN+rVV10", "program": "our DFT code"}, "notes": ["A learned potential took the relaxation's first steps, and DFT finished it. No distortion of lower symmetry was looked for, except any that an order of spins or orbitals brings, so the crystal may be unstable against one.", "The values with spin–orbit coupling rest on a further run, with no atom moved. All the others leave it out. In our tests on six compounds, our DFT code and VASP differed by 0.01 eV per atom on average in the coupling's effect on the formation energy.", "The hull is built from a list of measured and predicted phases of these elements, in the same method. Most of those were relaxed by a learned potential and then loosely by DFT, which in a few left the potential's cell as it was.", "Without spin–orbit coupling, which lowers free atoms of Tl, Pb, Bi and Po, the cohesive energy is too high.", "A label such as Sn1 counts that element's sites, in the structure's order.", "The formation energy is relative to bcc Na, hcp Tl, grey Sn and solid I₂.", "Our list of phases has no other structure of this formula, so none was compared.", "Without spin–orbit coupling, the gap in r²SCAN+rVV10 of a halide of Tl or Pb is typically about 10% too narrow.", "With spin–orbit coupling a gap in r²SCAN+rVV10 is usually too narrow, so it needn't be nearer the real one than the gap without."], "values": {"formation_energy_eV_per_atom": -0.713, "energy_above_hull_meV_per_atom": 45, "cohesive_energy_eV_per_atom": 2.63, "band_gap_eV": 1.41, "gap_is_direct": false, "least_direct_gap_eV": 1.43, "density_g_per_cm3": 4.9, "volume_Å3_per_atom": 41.54, "magnetic_order": "none", "formation_energy_with_spin_orbit_eV_per_atom": -0.681, "band_gap_with_spin_orbit_eV": 1.12, "least_direct_gap_with_spin_orbit_eV": 1.13, "dimensions_of_bonding": 3, "is_polar": true, "nearest_neighbours_Å": {"Sn–I": 3.08, "Na–I": 3.19, "Tl–I": 3.41}, "neighbours": {"Na": "6 I (3 at 3.19 and 3 at 3.24 Å) [NaI₆ octahedron, angles 82 to 100°]", "Tl": "6 I (3 at 3.41 and 3 at 3.53 Å) [TlI₆ octahedron, angles 81 to 104°]", "Sn1": "6 I (3 at 3.11 and 3 at 3.23 Å) [SnI₆ octahedron, angles 83 to 94°]", "Sn2": "6 I (3 at 3.08 and 3 at 3.24 Å) [SnI₆ octahedron, angles 85 to 93°]", "I1": "2 Sn at 3.11 and 3.24 Å, 1 Na at 3.19 Å and 1 Tl at 3.53 Å", "I2": "2 Sn at 3.08 and 3.23 Å, 1 Na at 3.24 Å and 1 Tl at 3.41 Å"}, "lowest_mixture_of_other_formulas": [{"formula": "TlSnI3", "space_group": "Cmcm", "share_of_atoms": 0.5, "formation_energy_eV_per_atom": -0.613, "structure_is_from": "the Materials Project"}, {"formula": "SnI2", "space_group": "P3m1", "share_of_atoms": 0.3, "formation_energy_eV_per_atom": -0.523, "structure_is_by_analogy": true}, {"formula": "NaI", "space_group": "Fm-3m", "share_of_atoms": 0.2, "formation_energy_eV_per_atom": -1.472, "structure_is_from": "the Materials Project"}], "energy_above_that_mixture_meV_per_atom": 45}, "structure": {"cell": {"a": 8.088, "c": 21.996}, "sites": [["Na", "3a", 0, 0, 0], ["Tl", "3a", 0, 0, 0.4926], ["Sn", "3a", 0, 0, 0.1909], ["Sn", "3a", 0, 0, 0.6853], ["I", "9b", 0.0155, 0.3331, 0.266], ["I", "9b", 0.0552, 0.7139, 0.7626]], "relaxed_in": "r²SCAN+rVV10", "before_relaxation": {"source": "a calculated one from the Alexandria database", "space_group": "R3", "cell": {"a": 8.274, "c": 22.2}, "sites": [["Na", "3a", 0, 0, 0], ["Tl", "3a", 0, 0, 0.4931], ["Sn", "3a", 0, 0, 0.1927], ["Sn", "3a", 0, 0, 0.6887], ["I", "9b", 0.0286, 0.3401, 0.2696], ["I", "9b", 0.0627, 0.7155, 0.7661]]}}, "notes_on_the_results": {"notes": ["Through its 6 I, Na shares a face with 1 Sn, edges with 3 Sn, and corners with 6 Tl and 3 Sn. Through its 6 I, Tl shares a face with 1 Sn, edges with 3 Sn, and corners with 6 Na and 3 Sn. Through its 6 I, Sn1 shares a face with 1 Na, edges with 3 Tl, and corners with 3 Na and 6 Sn (Sn–I–Sn 135 to 145°). Through its 6 I, Sn2 shares a face with 1 Tl, edges with 3 Na, and corners with 3 Tl and 6 Sn (Sn–I–Sn 135 to 145°).", "No moments survive from a start with parallel spins.", "The band gap is indirect, from Γ to a point near k = (0, 0, 0.2). At their nearest, the two edges' k-points lie 0.06 Å⁻¹ apart. The least direct gap lies at a point near k = (0, 0, 0.05). Here k is in the reciprocal axes of the conventional cell."], "on_the_method": {"known_error": "On compounds with a large volume per atom in our tests, it missed measured formation enthalpies by 0.06 eV per atom and volumes by 1.7% on average. Its competing phases and elements may have used any of our builds. Put on one zero, their energies agreed within 0.13 meV per atom in nine of ten, but about one magnetic run in fifty ended in another state."}}, "run_times": {"relaxation_and_ground_state": ["The learned potential PET-MAD, first guess at the structure, which DFT may not use (10 atoms): 11 s on 4 vCPUs (AMD EPYC).", "Our DFT code, r²SCAN+rVV10 single point, 2 runs (10 atoms): 13 s (16 k-points) and 29 s (3×3×3 k-mesh, spin-polarised) on 4 vCPUs (Intel Xeon).", "Our DFT code, r²SCAN+rVV10 relaxation, 2 runs (10 atoms): 13 s (100 k-points, 2 steps) and 25 s (3×3×3 k-mesh, 11 steps) on 16 vCPUs (Intel Xeon).", "Our DFT code, r²SCAN+rVV10 single point with band energies (10 atoms, 3×3×3 k-mesh, bands at 43 k-points): 14 s on 16 vCPUs (Intel Xeon).", "Our DFT code, r²SCAN+rVV10 single point with band energies, 3 runs (10 atoms, 3×3×3 k-mesh): from 17 s (bands at 7 k-points) to 23 s (bands at 13 k-points) on 4 vCPUs (Intel Xeon), summing to 62 s.", "Our DFT code, r²SCAN+rVV10+SOC single point with band energies, 2 runs (10 atoms, 16 k-points): 18 s (bands at 10 k-points) and 19 s (with a search for the band edges over many further k-points) on 16 vCPUs (Intel Xeon).", "Together these used 31 vCPU-minutes."]}}